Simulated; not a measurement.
{"formula": "CsH2AsO4", "space_group": "Fdd2", "property": "infrared spectrum", "method": {"name": "r²SCAN, from the harmonic vibrations at Γ and the Born charges", "program": "dft", "known_error": "In our tests of r²SCAN on 200 measured infrared and Raman lines of 41 crystals, half of the frequencies were within 1.6% and nine in ten within 7%, soft ones worst, but no intensity was compared with a measurement."}, "notes": ["By symmetry, the optical modes are 11A2, seen in Raman spectra alone; and 10A1 + 12B1 + 12B2, seen in both Raman and infrared spectra.", "Only a few kinds of bond are examined in naming a mode's motion, so it may also stretch others.", "The lines are at their harmonic, transverse frequencies. Stability away from Γ wasn't calculated. Intensities are areas, averaged over directions and for a mole of the formula as it's written. A relative one has the largest as 100, and is null where symmetry forbids the line. Brackets give the direction of the field that is absorbed. Only the main shares of the kinetic energy are given.", "The remaining notes are on the crystal's structure and ground state.", "The gap in r²SCAN is typically 20 to 30% too narrow, by our tests."], "caution": "Some of these results are doubtful; see the notes after them.", "values": {"infrared_active_lines": 34, "strongest_line_cm-1": 2529, "its_intensity_km_per_mol": 4247, "total_intensity_km_per_mol": 11285, "highest_polar_longitudinal_frequency_cm-1": 2663, "lines": [{"frequency_cm-1": 56, "symmetry": "B2 (∥ b)", "relative_intensity": 0, "raman_active": true, "kinetic_energy": "Cs 82%"}, {"frequency_cm-1": 57, "symmetry": "B1 (∥ a)", "relative_intensity": 0, "raman_active": true, "kinetic_energy": "Cs 95%"}, {"frequency_cm-1": 58, "symmetry": "B1 (∥ a)", "relative_intensity": 0, "raman_active": true, "kinetic_energy": "O 52%, Cs 25%, As 22%"}, {"frequency_cm-1": 59, "symmetry": "A2", "relative_intensity": null, "raman_active": true, "kinetic_energy": "Cs 73%"}, {"frequency_cm-1": 64, "symmetry": "B2 (∥ b)", "relative_intensity": 0, "raman_active": true, "kinetic_energy": "O 48%, Cs 38%"}, {"frequency_cm-1": 81, "symmetry": "B2 (∥ b)", "relative_intensity": 0, "raman_active": true, "kinetic_energy": "O 50%, Cs 30%, As 19%"}, {"frequency_cm-1": 83, "symmetry": "B1 (∥ a)", "relative_intensity": 0, "raman_active": true, "kinetic_energy": "O 51%, Cs 27%, As 21%"}, {"frequency_cm-1": 89, "symmetry": "A2", "relative_intensity": null, "raman_active": true, "kinetic_energy": "As 37%, O 36%, Cs 27%", "motion": "shifts H₂AsO₄ groups"}, {"frequency_cm-1": 91, "symmetry": "A1 (∥ c)", "relative_intensity": 0, "raman_active": true, "kinetic_energy": "Cs 51%, As 24%, O 24%"}, {"frequency_cm-1": 123, "symmetry": "B1 (∥ a)", "relative_intensity": 0, "raman_active": true, "kinetic_energy": "O 89%", "motion": "turns H₂AsO₄ groups"}, {"frequency_cm-1": 134, "symmetry": "B2 (∥ b)", "relative_intensity": 0, "raman_active": true, "kinetic_energy": "As 56%, O 42%", "motion": "shifts H₂AsO₄ groups"}, {"frequency_cm-1": 171, "symmetry": "A2", "relative_intensity": null, "raman_active": true, "kinetic_energy": "O 95%", "motion": "turns H₂AsO₄ groups"}, {"frequency_cm-1": 174, "symmetry": "B2 (∥ b)", "relative_intensity": 1, "raman_active": true, "kinetic_energy": "O 95%", "motion": "turns H₂AsO₄ groups"}, {"frequency_cm-1": 207, "symmetry": "A1 (∥ c)", "relative_intensity": 1, "raman_active": true, "kinetic_energy": "O 96%", "motion": "turns H₂AsO₄ groups"}, {"frequency_cm-1": 211, "symmetry": "B1 (∥ a)", "relative_intensity": 1, "raman_active": true, "kinetic_energy": "O 61%, As 35%"}, {"frequency_cm-1": 268, "symmetry": "A2", "relative_intensity": null, "raman_active": true, "kinetic_energy": "O 97%", "motion": "bends H₂AsO₄ groups"}, {"frequency_cm-1": 272, "symmetry": "A1 (∥ c)", "relative_intensity": 2, "raman_active": true, "kinetic_energy": "O 88%", "motion": "bends H₂AsO₄ groups"}, {"frequency_cm-1": 296, "symmetry": "A1 (∥ c)", "relative_intensity": 0, "raman_active": true, "kinetic_energy": "O 92%", "motion": "bends H₂AsO₄ groups"}, {"frequency_cm-1": 339, "symmetry": "A2", "relative_intensity": null, "raman_active": true, "kinetic_energy": "O 83%, As 15%", "motion": "bends H₂AsO₄ groups"}, {"frequency_cm-1": 339, "symmetry": "B1 (∥ a)", "relative_intensity": 9, "raman_active": true, "kinetic_energy": "O 74%, As 23%", "motion": "bends H₂AsO₄ groups"}, {"frequency_cm-1": 356, "symmetry": "A1 (∥ c)", "relative_intensity": 0, "raman_active": true, "kinetic_energy": "O 86%", "motion": "bends H₂AsO₄ groups"}, {"frequency_cm-1": 356, "symmetry": "B2 (∥ b)", "relative_intensity": 0, "raman_active": true, "kinetic_energy": "O 77%, As 20%", "motion": "bends H₂AsO₄ groups"}, {"frequency_cm-1": 358, "symmetry": "B1 (∥ a)", "relative_intensity": 0, "raman_active": true, "kinetic_energy": "O 76%, As 19%", "motion": "bends H₂AsO₄ groups"}, {"frequency_cm-1": 427, "symmetry": "A2", "relative_intensity": null, "raman_active": true, "kinetic_energy": "O 85%", "motion": "bends H₂AsO₄ groups"}, {"frequency_cm-1": 433, "symmetry": "B2 (∥ b)", "relative_intensity": 0, "raman_active": true, "kinetic_energy": "O 86%", "motion": "bends H₂AsO₄ groups"}, {"frequency_cm-1": 723, "symmetry": "A2", "relative_intensity": null, "raman_active": true, "kinetic_energy": "O 89%", "motion": "stretches As–O symmetrically"}, {"frequency_cm-1": 739, "symmetry": "B1 (∥ a)", "relative_intensity": 4, "raman_active": true, "kinetic_energy": "O 79%, As 19%", "motion": "stretches As–O antisymmetrically"}, {"frequency_cm-1": 742, "symmetry": "A1 (∥ c)", "relative_intensity": 4, "raman_active": true, "kinetic_energy": "O 83%", "motion": "stretches As–O symmetrically"}, {"frequency_cm-1": 744, "symmetry": "B2 (∥ b)", "relative_intensity": 0, "raman_active": true, "kinetic_energy": "O 78%, As 21%", "motion": "stretches As–O antisymmetrically"}, {"frequency_cm-1": 824, "symmetry": "A1 (∥ c)", "relative_intensity": 4, "raman_active": true, "kinetic_energy": "O 90%", "motion": "stretches As–O symmetrically"}, {"frequency_cm-1": 865, "symmetry": "B2 (∥ b)", "relative_intensity": 16, "raman_active": true, "kinetic_energy": "O 74%, As 23%", "motion": "stretches As–O antisymmetrically"}, {"frequency_cm-1": 872, "symmetry": "B1 (∥ a)", "relative_intensity": 0, "raman_active": true, "kinetic_energy": "O 74%, As 23%", "motion": "stretches As–O antisymmetrically"}, {"frequency_cm-1": 872, "symmetry": "A2", "relative_intensity": null, "raman_active": true, "kinetic_energy": "O 85%", "motion": "stretches As–O symmetrically"}, {"frequency_cm-1": 991, "symmetry": "A2", "relative_intensity": null, "raman_active": true, "kinetic_energy": "H 96%", "motion": "bends H₂AsO₄ groups"}, {"frequency_cm-1": 1007, "symmetry": "B1 (∥ a)", "relative_intensity": 1, "raman_active": true, "kinetic_energy": "H 95%", "motion": "bends H₂AsO₄ groups"}, {"frequency_cm-1": 1008, "symmetry": "A1 (∥ c)", "relative_intensity": 4, "raman_active": true, "kinetic_energy": "H 94%", "motion": "bends H₂AsO₄ groups"}, {"frequency_cm-1": 1015, "symmetry": "B2 (∥ b)", "relative_intensity": 1, "raman_active": true, "kinetic_energy": "H 95%", "motion": "bends H₂AsO₄ groups"}, {"frequency_cm-1": 1273, "symmetry": "A1 (∥ c)", "relative_intensity": 2, "raman_active": true, "kinetic_energy": "H 96%", "motion": "bends H₂AsO₄ groups"}, {"frequency_cm-1": 1279, "symmetry": "A2", "relative_intensity": null, "raman_active": true, "kinetic_energy": "H 96%", "motion": "bends H₂AsO₄ groups"}, {"frequency_cm-1": 1280, "symmetry": "B1 (∥ a)", "relative_intensity": 4, "raman_active": true, "kinetic_energy": "H 95%", "motion": "bends H₂AsO₄ groups"}, {"frequency_cm-1": 1286, "symmetry": "B2 (∥ b)", "relative_intensity": 0, "raman_active": true, "kinetic_energy": "H 94%", "motion": "bends H₂AsO₄ groups"}, {"frequency_cm-1": 2529, "symmetry": "B2 (∥ b)", "relative_intensity": 100, "raman_active": true, "kinetic_energy": "H 93%", "motion": "stretches O–H"}, {"frequency_cm-1": 2534, "symmetry": "B1 (∥ a)", "relative_intensity": 94, "raman_active": true, "kinetic_energy": "H 92%", "motion": "stretches O–H"}, {"frequency_cm-1": 2537, "symmetry": "A1 (∥ c)", "relative_intensity": 10, "raman_active": true, "kinetic_energy": "H 92%", "motion": "stretches O–H"}, {"frequency_cm-1": 2686, "symmetry": "A2", "relative_intensity": null, "raman_active": true, "kinetic_energy": "H 93%", "motion": "stretches O–H"}]}, "structure": {"cell": {"a": 11.192, "b": 11.605, "c": 7.887}, "sites": [["Cs", "8a", 0, 0, 0], ["H", "16b", 0.0716, 0.2091, 0.634], ["As", "8a", 0, 0, 0.5195], ["O", "16b", 0.0269, 0.3812, 0.1305], ["O", "16b", 0.1191, 0.0266, 0.3842]], "relaxed_in": "r²SCAN", "starting_structure": "a measured one, of the deuterated compound, from the Crystallography Open Database"}, "ground_state": {"method": "r²SCAN", "program": "dft", "energy_above_hull_meV_per_atom": 0, "magnetic_order": "none"}, "notes_on_the_results": {"notes": ["The second strongest line, at 2534 cm⁻¹, is 94% as strong as the strongest, so a small error could make them change places.", "The Born charges, as means over directions and each element's atoms, are 1.33 for Cs, 0.84 for H, 3.06 for As and −1.52 for O. A line's dipole needn't follow from the mean Born charges, since their principal values run from 0.19 to 2.11 for H and from −2.33 to −0.86 for O.", "A proton lies in a short hydrogen bond, which harmonic vibrations describe poorly."]}, "run_times": {"this_property": ["r²SCAN DFPT Γ-point phonons, permittivity and Born charges with their ground state (16 atoms, 32 k-points, further k-points of its own for the field's response): 19 s on 16 vCPUs (AMD EPYC)."]}}